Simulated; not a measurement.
{"formula": "MgVSi2O6", "space_group": "C2/c", "property": "orbital make-up of the electronic states", "method": {"name": "r²SCAN+U (U = 1 eV on V), with Löwdin's projections of the states", "program": "our DFT code", "known_error": "In our tests on eleven compounds of Cr to Ni, VASP's U, which acts on other orbitals than our DFT code's, gave the d states 1 to 9 points more of the valence edge, in one made the lowest empty state another band's, and moved the d states' centre up by up to 0.4 eV and the anion's p down by up to 0.6 in the five where those were compared, while another choice of orbitals often changes a share by 10 to 60% of itself."}, "notes": ["Our DFT code projects the states on free atoms' orbitals, made orthogonal by Löwdin's method, and our own script averages over energy, so counts and shares are approximate.", "A shell's centre is the mean energy of the middle 80% of its filled states, over all its element's atoms, and its marks are the means around their 10% and 90% points. Its count includes its share of the bonds, so a formally empty shell has one too.", "Energies are from the valence-band top, and states are counted down to −12 eV. A shell may have gaps between its marks, so its centre is a mean and needn't be a level. Weight in a distant band can pull a mark far out, and the centre too.", "The U lowers the filled states of the shell that it acts on and raises the empty ones, so these figures depend on its size.", "The shares of the highest filled and the lowest empty state are means over any states that are degenerate with them. Those within 0.3 eV can differ, since a flatter band nearby can outweigh that state.", "The remaining notes are on the crystal's structure and ground state.", "In our tests on oxides, the gap in r²SCAN with a U missed measured ones by 0.5 eV on average, and was about as often too wide as too narrow.", "r²SCAN+U can choose the wrong magnetic order, or give one to a crystal that really has none."], "caution": "Some of these results are doubtful; see the notes after them.", "structure": {"cell": {"a": 10.124, "b": 8.864, "c": 5.326, "beta": 111.87}, "sites": [["Mg", "4e", 0, 0.237, 0.25], ["V", "4e", 0, 0.5902, 0.25], ["Si", "8f", 0.2056, 0.0898, 0.697], ["O", "8f", 0.1184, 0.2431, 0.6509], ["O", "8f", 0.1226, 0.4018, 0.1743], ["O", "8f", 0.1524, 0.0297, 0.3779]], "relaxed_in": "r²SCAN+U (U = 1 eV on V)", "starting_structure": "a calculated one from the Alexandria database"}, "values": {"filled_shells": {"V 3d": {"electrons_per_atom": 3.5, "centre_eV": -0.88, "lower_mark_eV": -6.1, "upper_mark_eV": 0.0}, "Si 3p": {"electrons_per_atom": 0.9, "centre_eV": -7.69, "lower_mark_eV": -10.1, "upper_mark_eV": -5.1}, "O 2p": {"electrons_per_atom": 5.2, "centre_eV": -5.95, "lower_mark_eV": -9.1, "upper_mark_eV": -4.0}}, "shares_within_0.3_eV_of_the_valence_band_top_percent": {"V 3d": 90, "O 2p": 8, "Si 3p": 1, "the rest": 1}, "shares_within_0.3_eV_of_the_conduction_band_bottom_percent": {"Si 3p": 3, "O 2p": 2, "V 3d": 1, "the rest": 94}, "shares_of_the_highest_filled_state_percent": {"V 3d": 88, "O 2p": 10, "Si 3p": 1, "the rest": 1}, "shares_of_the_lowest_empty_state_percent": {"Si 3p": 1, "V 3d": 1, "the rest": 97}}, "ground_state": {"method": "r²SCAN+U", "program": "our DFT code", "energy_above_hull_meV_per_atom": 21, "magnetic_order": "antiferromagnetic"}, "notes_on_the_results": {"notes": ["What a shell has below the lowest energy that is counted, as in the 2s bands of N, O and F, is left out, so its count can be short. That limit may run through a band here, so the marks and centres of Si 3p may depend on it.", "The rest of the states lies in shells that aren't named, such as most elements' outer s, or in no orbital, as between the atoms. At the conduction-band bottom it is so large that the named shells are a poor description. Most metals' empty p shells aren't projected on, so their neighbours' counts and shares take in part of that weight."]}, "run_times": {"this_property": ["Our DFT code, r²SCAN+U single point with density of states (20 atoms, 80 k-points, 891-point k-mesh for the density of states, spin-polarised): 1.8 min on 16 vCPUs (AMD EPYC)."]}}